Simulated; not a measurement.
{"formula": "CsTl2HgCl5", "space_group": "I4/mcm", "property": "Bader charges", "method": {"name": "r²SCAN+rVV10, with Bader's analysis of the density", "program": "our DFT code", "known_error": "In our tests on over 100 crystals, our DFT code's and VASP's mean charges of an element differed by 0.01 e in the median, and by about 0.3 e at most, in perchlorates, where our DFT code's match a calculation with all the electrons."}, "notes": ["Sites are numbered by element in the order of the structure's list, and are given only where an element's atoms differ by 0.05 e or more.", "A Bader charge is not an oxidation state: in a salt it's usually smaller, and in an alloy it also counts how the atoms share the space.", "Our own script averages the atoms' charges, and gives any maximum of the density on a bond between two like atoms of a non-metal or metalloid to those atoms.", "The values leave out spin–orbit coupling.", "The remaining notes are on the crystal's structure and ground state.", "Without spin–orbit coupling, the gap in r²SCAN+rVV10 of a halide of Tl or Pb is typically about 10% too narrow."], "values": {"mean_charges_e": {"Cs": 0.87, "Tl": 0.75, "Hg": 0.85, "Cl": -0.64}, "charges_of_unlike_sites_e": {"Cl1": -0.75, "Cl2": -0.62}, "mean_basin_volumes_Å3": {"Cs": 35.5, "Tl": 29.2, "Hg": 23.5, "Cl": 30.3}}, "structure": {"cell": {"a": 8.417, "c": 15.176}, "sites": [["Cs", "4a", 0, 0, 0.25], ["Tl", "8h", 0.1564, 0.6564, 0], ["Hg", "4b", 0, 0.5, 0.25], ["Cl", "4c", 0, 0, 0], ["Cl", "16l", 0.1616, 0.6616, 0.3556]], "relaxed_in": "r²SCAN+rVV10", "starting_structure": "a calculated one from the Alexandria database"}, "ground_state": {"method": "r²SCAN+rVV10", "program": "our DFT code", "energy_above_hull_meV_per_atom": 9, "magnetic_order": "none"}, "run_times": {"this_property": ["Our DFT code, r²SCAN+rVV10 single point with Bader charges (18 atoms, 75 k-points): 45 s on 4 vCPUs (Intel Xeon)."]}}